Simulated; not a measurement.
{"series": "The coherent twin boundary on (1 1 1) in diamond-cubic crystals", "what_changes": "the crystal", "about": "These values are gathered from the members' own records, and the series may have further members that aren't given here. A pair of members is compared in the methods that have both. The methods disagree on it if two put it in opposite orders, each by more than any stated margin, and it's otherwise too close to tell if one is within that margin. Signs are counted likewise. A percentage is null where the mean size is within the margin. Agreement between methods doesn't show that they're right.", "quantities": [{"quantity": "the fault's energy, in mJ/m²", "methods_and_checks": ["r²SCAN relaxed a member in the DFT code, with plane waves and PAW, and any other functional is a single point on that structure, scaled to its own volume but for HSE06 and TASK. Against measured intrinsic, I2 and single Shockley faults in 20 semiconductors, the median error was 10% (6 mJ/m²) in r²SCAN, 11% in HSE06, 18% in PBEsol and 29% in LDA. r²SCAN missed by a factor of 1.7 to 4.6 in ZnO, where it was low, and in GaN, InN, BeO, ZnS and ZnSe, where it was high. Other stackings' energies weren't checked."], "members": [{"member": "C", "r2SCAN": 122.0, "HSE06": 134.0, "PBEsol": 98.2, "LDA": 108.0}, {"member": "Si", "r2SCAN": 18.8, "HSE06": 19.0, "PBEsol": 6.8, "LDA": 7.0}, {"member": "Ge", "r2SCAN": 35.4, "HSE06": 31.5, "PBEsol": 31.3, "LDA": 31.7}], "agreement": {"margin": 2.0, "all methods": {"on_each_member's_sign": {"agree": 3, "disagree": 0}, "on_each_pair's_order": {"agree": 3, "disagree": 0}}, "HSE06 against r2SCAN": {"on_each_member's_sign": {"agree": 3, "disagree": 0}, "on_each_pair's_order": {"agree": 3, "disagree": 0}, "mean_difference": 2.77, "mean_absolute_difference_as_percent_of_the_mean_size": 9.1, "mean_absolute_difference_in_changes_between_members_as_percent_of_their_mean_size": 15.4}, "PBEsol against r2SCAN": {"on_each_member's_sign": {"agree": 3, "disagree": 0}, "on_each_pair's_order": {"agree": 3, "disagree": 0}, "mean_difference": -13.3, "mean_absolute_difference_as_percent_of_the_mean_size": 22.6, "mean_absolute_difference_in_changes_between_members_as_percent_of_their_mean_size": 19.1}, "LDA against r2SCAN": {"on_each_member's_sign": {"agree": 3, "disagree": 0}, "on_each_pair's_order": {"agree": 3, "disagree": 0}, "mean_difference": -9.83, "mean_absolute_difference_as_percent_of_the_mean_size": 16.7, "mean_absolute_difference_in_changes_between_members_as_percent_of_their_mean_size": 10.0}}}, {"quantity": "the narrowing of the gap in the repeated cell, in eV", "methods_and_checks": ["Repeating the fault confines an edge that it doesn't bind, which lessens a narrowing or makes it negative. A lone fault has no such part. r²SCAN relaxed a member in the DFT code, with plane waves and PAW, and any other functional is a single point on that structure, scaled to its own volume but for HSE06 and TASK. Against 12 measured falls of an exciton's energy at stacking faults, HSE06's narrowing had a median error of 23% (0.03 eV). It was within 15% for six of seven faults in 4H-SiC and 78% too large for the (4,1) fault, and 31 to 52% too small in GaN, ZnO and GaAs. Other boundaries' levels weren't checked. Cells half as long again moved five narrowings by 0.02 eV (14%) on average, and more than doubled 3C-SiC's, which is polar."], "members": [{"member": "C", "HSE06": -0.032, "r2SCAN": -0.031, "TASK": -0.034}, {"member": "Si", "HSE06": -0.013, "r2SCAN": -0.012, "TASK": -0.019}, {"member": "Ge", "HSE06": 0.055, "r2SCAN": 0.009, "TASK": 0.04}], "agreement": {"margin": 0.01, "all methods": {"on_each_member's_sign": {"agree": 2, "disagree": 0, "too_close_to_tell": 1}, "on_each_pair's_order": {"agree": 3, "disagree": 0}}, "r2SCAN against HSE06": {"on_each_member's_sign": {"agree": 2, "disagree": 0, "too_close_to_tell": 1}, "on_each_pair's_order": {"agree": 3, "disagree": 0}, "mean_difference": -0.0147, "mean_absolute_difference_as_percent_of_the_mean_size": 48.0, "mean_absolute_difference_in_changes_between_members_as_percent_of_their_mean_size": 54.0}, "TASK against HSE06": {"on_each_member's_sign": {"agree": 3, "disagree": 0}, "on_each_pair's_order": {"agree": 3, "disagree": 0}, "mean_difference": -0.00767, "mean_absolute_difference_as_percent_of_the_mean_size": 23.0, "mean_absolute_difference_in_changes_between_members_as_percent_of_their_mean_size": 14.9}}}]}